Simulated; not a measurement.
{"formula": "Ag5Sb", "space_group": "Cmmm", "property": "electric field gradients and quadrupole couplings", "method": {"name": "r²SCAN", "program": "dft", "known_error": "In our tests on 74 crystals, 83 quadrupole couplings of various elements lay typically 10% from the measured ones, and within 25% four times in five, though small ones can be far off."}, "notes": ["The gradients are for atoms at rest. Vzz is the tensor's principal value of largest size. A coupling is the size of eQVzz/h, for the isotope's tabulated quadrupole moment Q (Stone, IAEA, INDC(NDS)-0833, 2021). A site's number counts its element's sites in the structure's order.", "Spin–orbit coupling is left out, which can move the gradients at and beside Sb. In our tests it moved some heavy elements' by next to nothing, and Bi's in Bi₂Se₃ by over half."], "caution": "Some of these results are doubtful; see the notes after them.", "values": {"sites": {"Ag1": {"Vzz_1e21_V_per_m2": 0.64, "asymmetry": 0.59}, "Ag2": {"Vzz_1e21_V_per_m2": 1.21, "asymmetry": 0.25}, "Ag3": {"Vzz_1e21_V_per_m2": -1.16, "asymmetry": 0.36}, "Sb": {"Vzz_1e21_V_per_m2": 4.8, "asymmetry": 0.0, "Vzz_axis": "along b", "isotope": "121Sb", "quadrupole_coupling_size_MHz": 63.0, "highest_NQR_line_MHz": 18.9}}}, "structure": {"cell": {"a": 4.179, "b": 12.781, "c": 4.188}, "sites": [["Ag", "2a", 0, 0, 0], ["Ag", "4i", 0, 0.3279, 0], ["Ag", "4j", 0, 0.1703, 0.5], ["Sb", "2c", 0.5, 0, 0.5]], "relaxed_in": "r²SCAN", "starting_structure": "a calculated one from the Alexandria database"}, "ground_state": {"method": "r²SCAN", "program": "dft", "energy_above_hull_meV_per_atom": 37, "magnetic_order": "none"}, "notes_on_the_results": {"notes": ["By Löwdin's projections, Sb's p orbital along the axis of Vzz holds 1.31 electrons, and the two across it 1.32 each on average. These counts move charge from anions to cations, so they compare only between sites with like neighbours, and to about 0.03 electron. In our tests an imbalance of under 0.2 electron followed the gradient poorly.", "At Ag1, Ag2 and Ag3, a coarser mesh of k-points may change the gradient by up to a quarter, or by 0.04 × 10²¹ V/m² where it is small."]}, "run_times": {"this_property": ["r²SCAN single point with electric field gradients (6 atoms, 3,600 k-points): 27 s on 16 vCPUs (Intel Xeon).", "r²SCAN single point with electric field gradients (6 atoms, 1,728 k-points): 59 s on 4 vCPUs (Intel Xeon).", "r²SCAN single point (6 atoms, 768 k-points): 45 s on 4 vCPUs (Intel Xeon).", "Together these used 14 vCPU-minutes."]}}